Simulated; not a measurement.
{"formula": "CdSnBr4", "space_group": "C2/m", "property": "spin–orbit splittings at the band edges", "method": {"name": "r²SCAN with spin–orbit coupling", "program": "dft", "known_error": "In our tests on 11 semiconductors with no atom heavier than tellurium, r²SCAN's split-off energies were typically 5% under the measured ones (in Carrier and Wei, arXiv:cond-mat/0403409), while its gaps are usually too narrow, and its spin splittings have had only one test against measurement (Sakano et al., arXiv:1205.3005)."}, "notes": ["The bands, and so the gap, were made self-consistent with spin–orbit coupling, with no atom moved.", "The crystal has an inversion, which with time reversal keeps every level twofold, so no band's spins are split.", "Coordinates of k are in the reciprocal axes of the conventional cell.", "The remaining notes are on the crystal's structure and ground state.", "The gap of a halide in r²SCAN+rVV10 is typically 25 to 35% too narrow, by our tests."], "structure": {"cell": {"a": 14.435, "b": 4.108, "c": 7.283, "beta": 119.31}, "sites": [["Cd", "2a", 0, 0, 0], ["Sn", "2d", 0, 0.5, 0.5], ["Br", "4i", 0.1295, 0, 0.8174], ["Br", "4i", 0.3745, 0, 0.7269]], "relaxed_in": "r²SCAN+rVV10", "starting_structure": "a calculated one, made by putting other elements into a structure from the Materials Project or the Crystallography Open Database and relaxing it with the learned potential PET-OMat"}, "values": {"r²SCAN_gap_without_the_coupling_eV": 2.46, "r²SCAN_gap_with_the_coupling_eV": 2.44, "valence_top_at": "zone-boundary point k = (0, 0, 0.5)", "conduction_bottom_at": "Γ", "valence_spin_splitting_meV": 0, "valence_spin_splitting_coefficient_α_eV_Å": 0, "conduction_spin_splitting_meV": 0, "conduction_spin_splitting_coefficient_α_eV_Å": 0}, "ground_state": {"method": "r²SCAN+rVV10", "program": "dft", "energy_above_hull_meV_per_atom": 39, "magnetic_order": "none"}, "notes_on_the_results": {"notes": ["Without the coupling, neither edge is a threefold level that lies clear of the other bands, so no split-off energy is given."]}, "run_times": {"this_property": ["r²SCAN single point, 2 runs (6 atoms): 7 s (48 k-points) and 8 s (225 k-points) on 4 vCPUs (Intel Xeon).", "r²SCAN single point with band energies, 2 runs (6 atoms, 48 k-points): 6 s (bands at 15 k-points) and 10 s (bands at 105 k-points) on 4 vCPUs (Intel Xeon).", "r²SCAN+SOC single point with band energies (6 atoms, 48 k-points, with a search for the band edges over many further k-points): 12 s on 16 vCPUs (Intel Xeon).", "Together these used 5.3 vCPU-minutes."]}}